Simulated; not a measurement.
{"formula": "Na2TlYCl6", "space_group": "R-3", "property": "orbital make-up of the electronic states", "method": {"name": "r²SCAN+rVV10, with Löwdin's projections of the states", "program": "our DFT code", "known_error": "In our tests on 61 crystals, our DFT code and VASP agreed within 0.05 eV on a centre and 1 point on a share nine times in ten, but another choice of orbitals often changes a share by 10 to 60% of itself, and typically moves a centre by 0.1 eV, or by 0.3 for an early metal's d and 0.7 for a metal's p."}, "notes": ["Our DFT code projects the states on free atoms' orbitals, made orthogonal by Löwdin's method, and our own script averages over energy, so counts and shares are approximate.", "A shell's centre is the mean energy of the middle 80% of its filled states, over all its element's atoms, and its marks are the means around their 10% and 90% points. Its count includes its share of the bonds, so a formally empty shell has one too.", "Energies are from the valence-band top, and states are counted down to −17 eV. A shell may have gaps between its marks, so its centre is a mean and needn't be a level. Weight in a distant band can pull a mark far out, and the centre too.", "The shares of the highest filled and the lowest empty state are means over any states that are degenerate with them. Those within 0.3 eV can differ, since a flatter band nearby can outweigh that state.", "The rest of the states lies in shells that aren't named, such as most elements' outer s, or in no orbital, as between the atoms. Most metals' empty p shells aren't projected on, so their neighbours' counts and shares take in part of that weight.", "The d shell of Y is wide enough to take in part of the neighbours' states, so its weight in the filled states can be too high.", "These states are calculated without spin–orbit coupling, which would split Tl 6p.", "The remaining notes are on the crystal's structure and ground state.", "The gap of a halide in r²SCAN+rVV10 is typically 25 to 35% too narrow, by our tests.", "With spin–orbit coupling a gap in r²SCAN+rVV10 is usually too narrow, so it needn't be nearer the real one than the gap without."], "structure": {"cell": {"a": 7.261, "c": 19.164}, "sites": [["Na", "6c", 0, 0, 0.3093], ["Tl", "3a", 0, 0, 0], ["Y", "3b", 0, 0, 0.5], ["Cl", "18f", 0.0236, 0.2995, 0.4164]], "relaxed_in": "r²SCAN+rVV10", "starting_structure": "a calculated one, made by putting other elements into a structure from the Materials Project or the Crystallography Open Database and relaxing it with the learned potential PET-OMat"}, "values": {"filled_shells": {"Tl 6s": {"electrons_per_atom": 2.0, "centre_eV": -2.67, "lower_mark_eV": -4.1, "upper_mark_eV": -0.1}, "Tl 6p": {"electrons_per_atom": 0.7, "centre_eV": null, "lower_mark_eV": null, "upper_mark_eV": -1.3}, "Y 4d": {"electrons_per_atom": 1.6, "centre_eV": null, "lower_mark_eV": null, "upper_mark_eV": -1.6}, "Cl 3p": {"electrons_per_atom": 5.6, "centre_eV": -1.73, "lower_mark_eV": -2.7, "upper_mark_eV": -0.9}}, "shares_within_0.3_eV_of_the_valence_band_top_percent": {"Cl 3p": 63, "Tl 6s": 32, "Y 4d": 2, "the rest": 2}, "shares_within_0.3_eV_of_the_conduction_band_bottom_percent": {"Y 4d": 64, "Tl 6p": 21, "Cl 3p": 6, "the rest": 9}, "shares_of_the_highest_filled_state_percent": {"Cl 3p": 65, "Tl 6s": 32, "the rest": 2}, "shares_of_the_lowest_empty_state_percent": {"Y 4d": 54, "Tl 6p": 32, "Cl 3p": 4, "the rest": 10}}, "ground_state": {"method": "r²SCAN+rVV10", "program": "our DFT code", "energy_above_hull_meV_per_atom": 54, "magnetic_order": "none"}, "notes_on_the_results": {"notes": ["Part of Tl 6p lies far down, among the s bands, which pull its lower mark down to −13.9 eV, and can pull its centre too, which comes out at −4.39 eV, so neither is given as a value.", "Part of Y 4d lies far down, among the s bands, which pull its lower mark down to −13.9 eV, and can pull its centre too, which comes out at −3.78 eV, so neither is given as a value."]}, "run_times": {"this_property": ["Our DFT code, r²SCAN+rVV10 single point with density of states (10 atoms, 5×5×5 k-mesh, 10×10×10 k-mesh for the density of states): 12 s on 16 vCPUs (AMD EPYC)."]}}